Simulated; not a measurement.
{"formula": "Fe2ScO2(BO3)", "space_group": "Pbam", "property": "band gap", "method": {"name": "HSE06, without phonons or spin–orbit coupling", "program": "dft", "known_error": "In our tests on 44 magnetic insulators of 3d metals, HSE06 missed the measured gap, mostly an edge of absorption, by 0.7 eV on average, and was usually too wide."}, "notes": ["Excitations within a partly filled d shell can absorb light far below this gap.", "Coordinates of k are in the reciprocal axes of the conventional cell.", "The remaining notes are on the crystal's structure and ground state.", "r²SCAN+U can choose the wrong magnetic order, or give one to a crystal that really has none."], "caution": "The crystal's structure or ground state is in some doubt; see the notes after the results.", "values": {"band_gap_eV": 2.84, "gap_type": "direct", "valence_top_at": "zone-boundary point k = (0, 0, 0.5)", "conduction_bottom_at": "zone-boundary point k = (0, 0, 0.5)", "least_direct_gap_eV": 2.84, "sizes_of_the_largest_moments_within_atomic_spheres_μB": {"Fe": 3.51, "O": 0.12}}, "structure": {"cell": {"a": 9.57, "b": 12.503, "c": 3.162}, "sites": [["Fe", "2a", 0, 0, 0], ["Fe", "2d", 0, 0.5, 0.5], ["Fe", "4g", 0.001, 0.2772, 0], ["Sc", "4h", 0.2423, 0.116, 0.5], ["B", "4h", 0.23, 0.8631, 0.5], ["O", "4g", 0.1047, 0.1415, 0], ["O", "4g", 0.114, 0.5828, 0], ["O", "4h", 0.1257, 0.3618, 0.5], ["O", "4h", 0.1577, 0.7676, 0.5], ["O", "4h", 0.1567, 0.9583, 0.5]], "relaxed_in": "r²SCAN+U (U = 2.5 eV on Fe)", "starting_structure": "a calculated one from the Materials Project"}, "ground_state": {"method": "r²SCAN+U", "program": "dft", "energy_above_hull_meV_per_atom": 0, "band_gap_eV": 2.24, "magnetic_order": "ferrimagnetic", "kind_of_order_is_decided_in_this_method": false}, "notes_on_the_results": {"notes": ["Both edges belong to the minority spin.", "The remaining notes are on the crystal's structure and ground state.", "The lowest calculated mixture of competing phases rests on the fitted energy of Fe, with which that metal's compounds are usually off by 0.1 eV for each of its atoms, and seldom by over 0.3. Alloys and other metal-rich compounds of Fe are left out in r²SCAN+U, and one of them might lower the mixture.", "The magnetic order is undecided, since the lowest states are too close to rank with confidence."]}, "run_times": {"this_property": ["HSE06 single point with band energies (36 atoms, 24 k-points, bands at 5 k-points, spin-polarised): 2.4 min on 16 vCPUs (AMD EPYC)."]}}